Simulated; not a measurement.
{"formula": "CsFe(CO3)2", "space_group": "R-3", "property": "magnetic ground state among collinear orders", "method": {"name": "r²SCAN+U (U = 2.5 eV on Fe)", "program": "dft", "known_error": "On oxides and halides with a U in our tests, it told rightly whether a magnet has a net moment or is an antiferromagnet in 158 of 184, missed measured ordered moments by 0.3 μB on average, and gave an order to 10 of 11 that really have none. Its competing phases and elements may have used any of our builds. Put on one zero, their energies agreed within 0.13 meV per atom in nine of ten, but about one magnetic run in fifty ended in another state."}, "notes": ["The moments are spins alone, and a site's is that within a sphere whose radius is about 0.4 of its atom's shortest bond.", "In our tests on oxides, the gap in r²SCAN with a U missed measured ones by 0.5 eV on average, and was about as often too wide as too narrow."], "caution": "Some of these results are doubtful; see the notes after them.", "structure": {"cell": {"a": 4.876, "c": 20.531}, "sites": [["Cs", "3a", 0, 0, 0], ["Fe", "3b", 0, 0, 0.5], ["C", "6c", 0, 0, 0.2212], ["O", "18f", 0.0453, 0.4386, 0.8898]], "relaxed_in": "r²SCAN+U (U = 2.5 eV on Fe)", "starting_structure": "a guess, made by putting other elements into another crystal's structure, and relaxing or resizing it with learned potentials"}, "values": {"magnetic_order": "antiferromagnetic", "kind_of_order_is_decided_in_this_method": true, "net_moment_μB_per_formula_unit": 0.0, "site_moments_μB": {"Fe": [4.06, -4.06], "O": [0.05, -0.05]}, "list_of_orders": [{"order": "the ground state's order (spins opposed in 2/3 of the Fe–Fe pairs at 4.88 Å and 1/3 at 7.40 Å)", "energy_meV_per_magnetic_atom": -17.1}, {"order": "spins opposed in 2/3 of the Fe–Fe pairs at 4.88 Å and 2/3 at 7.40 Å", "energy_meV_per_magnetic_atom": -17.0}, {"order": "spins opposed in none of the Fe–Fe pairs at 4.88 Å and all at 7.40 Å", "energy_meV_per_magnetic_atom": 0.0}, {"order": "parallel spins", "energy_meV_per_magnetic_atom": 0}]}, "ground_state": {"method": "r²SCAN+U", "program": "dft", "energy_above_hull_meV_per_atom": 0}, "notes_on_the_results": {"notes": ["By their coarse meshes of k-points, the list's energies can be several meV off.", "Spins are opposed in 2/3 of the Fe–Fe pairs at 4.88 Å. The spins form alternating (101) layers, 4.1 Å apart.", "This is the lowest state found from five collinear starts. The list's distances and energies, per Fe, are from rougher runs with fewer k-points, on the structure relaxed from parallel spins. With the full k-points, and relaxed only where that promised a gain, this state lies 17.1 meV per Fe below parallel spins. Relaxing this order promised next to no gain, so its structure is the one to which the parallel start relaxed. The list leaves out the state without moments, which lies at +2922.", "By our own fit to the orders' energies, the Fe–Fe pairs at 4.88 Å favour opposed spins, yet this order has 1/3 of them parallel. So a non-collinear order, which this search leaves out, is likely to be lower."]}}